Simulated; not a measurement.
{"fragment": "Al(CH3CH(CH2)CH3)Cl2", "formula": "AlC4H9Cl2", "abbreviations": {"CH3CH(CH2)CH3": "isobutyl, C4H9"}, "face": "Al₃Ta(110)", "about": "Part of a network of reactions for the thermal atomic layer deposition of Al3Ta on itself. The slab was cut from the crystal at rev-vdW-DF2's lattice (a = 3.846, c = 8.550 Å), and is 8.1 Å thick, with its lowest 57% of atoms held and Al outermost. In rev-vdW-DF2 it had the lowest surface energy of 23 endings of 9 low-index faces that aren't polar, each in its smallest cell, at chemical potentials midway between those of the film's equilibria with its two neighbouring solids. In rev-vdW-DF2's tests of this slab with Cl, CO and an adatom, a finer k-mesh than the energies' moved an energy of adsorption by up to 0.01 eV (0.7%), a wider cell (where the site was the same) by 0.01 eV (0.6%), and more held layers by 0.04 eV (2.3%), where the percentages are of those energies' mean size.", "method": "Plane-wave PAW DFT. rev-vdW-DF2 made the structures and vibrations, from starts that learned potentials proposed, and r²SCAN+rVV10, optB88-vdW and RPBE are single points on those structures. optB88-vdW is close kin to rev-vdW-DF2, so their agreement shows little, and RPBE has no dispersion, so it binds large fragments too weakly. A star marks what is adsorbed. Each fragment is alone in its cell on a clean face, where a film that grows is crowded and rough. Energies are electronic, with no zero-point energy unless they say so. The slab is Al66Ta18, with its lowest 48 atoms held, in a cell of 1.40 nm² by 27.5 Å, with a dipole correction. Its k-mesh is 2×2 shifted for structures and 3×3 for energies, which are extrapolated from a Gaussian smearing of 0.2 eV. Each energy had a search for lower electronic states. rev-vdW-DF2's also tested for a magnet, and the other methods have spin only where it found one. Free molecules and solids were relaxed in rev-vdW-DF2 too, in cells and meshes of their own, and each method has one cutoff for them and the slab. Atoms count as bonded within 1.22 times the sum of their covalent radii plus 0.1 Å, and hollows of different stacking aren't told apart. Wavenumbers are with the slab held still, so by the reduced mass the stretch of a bond to one of its atoms is too low, by up to about half where that atom is much the lighter.", "search": "The learned potential PET-MAD relaxed 112 starts, which were made by docking it at random sites. It then tried 96 changes to the lowest. Another learned potential relaxed 144 more starts. DFT relaxed 3 of the proposed structures.", "known_errors": ["Against 9 binding energies of H, O and small molecules on Ru, Rh and Ir, derived from measurements, the mean absolute error was 0.33 eV (29% of the mean size) in rev-vdW-DF2, 0.49 (43%) in r²SCAN+rVV10, 0.33 (29%) in optB88-vdW and 0.29 (25%) in RPBE. In rev-vdW-DF2, all of them were too strong. RPBE's error is mostly that of NH₃ and two alkanes, which it binds too weakly or not at all. In rev-vdW-DF2, 7 differences between them of over 0.2 eV (0.61 on average) were 25% off, and 100% had the right sign. So rev-vdW-DF2 missed our pass mark (0.2 eV and 25%, with differences under 50% off and 85% right in sign). Trends between faces are barely tested. No measured case had a halogen, a precursor or a large ligand, or was on Mo or a compound.", "In all 26 whole reactions that were checked against tabulated enthalpies (of metal halides, carbonyls and RuO₄), all four methods put the way from the gaseous precursor to the film too far uphill, by a mean 1.6 to 1.9 eV a molecule (47% to 57% of the mean size). Their spread doesn't show this error, and how it's shared among the steps is unknown.", "A random 75 early fragments were searched again, about three times as hard and from another seed. In rev-vdW-DF2 that found a state over 0.1 eV lower (3% of a mean formation energy) in 6 of them, by at most 0.8 eV. The larger ones among them had had about 50 to 65 starts on PET-MAD, where later ones have 112."], "first_starts_that_became_something_else_on_PET-MAD": {"Al(CH3CH(CH2)CH3)Cl* + Cl*": 1}, "adsorption_energy_eV": {"reaction": "Al(CH3CH(CH2)CH3)Cl2(g) → Al(CH3CH(CH2)CH3)Cl2*", "rev-vdW-DF2": -2.16, "r²SCAN+rVV10": -2.28, "optB88-vdW": -2.19, "RPBE": -0.97, "range": "1.31 eV, 69% of their mean size (0.12 eV without RPBE)", "signs": "agree"}, "formation_energy_eV": {"reaction": "Al(solid) + 4 CH4(g) + 2 HCl(g) → Al(CH3CH(CH2)CH3)Cl2* + 4.5 H2(g)", "rev-vdW-DF2": -1.78, "r²SCAN+rVV10": -1.64, "optB88-vdW": -2.05, "RPBE": 0.09, "range": "2.14 eV, 154% of their mean size (0.41 eV without RPBE)", "signs": "differ, but only by RPBE's"}, "desorption": {"about": "Whole, by detailed balance with an ideal gas, assuming that every collision sticks with no barrier, on 15 sites a nm². It may react sooner. The adsorbate's atoms vibrate harmonically on a rigid slab, with imaginary modes and those under 50 cm⁻¹ raised to that, which understates the entropy of what is loosely bound.", "°C": [200, 300, 400], "rev-vdW-DF2_zero_point_change_on_adsorbing_eV": -0.01, "free_energy_of_adsorption_at_10_Pa_eV": {"rev-vdW-DF2": [-0.75, -0.46, -0.18], "r²SCAN+rVV10": [-0.86, -0.58, -0.29], "optB88-vdW": [-0.77, -0.49, -0.2], "RPBE": [0.45, 0.73, 1.01]}, "log10_rate_constant_per_s": {"rev-vdW-DF2": [-4.2, -0.3, 2.4], "r²SCAN+rVV10": [-5.4, -1.3, 1.5], "optB88-vdW": [-4.4, -0.5, 2.2], "RPBE": [8.6, 10.2, 11.3], "range": [14.0, 11.5, 9.8], "range_without_RPBE": [1.2, 1.0, 0.9]}}, "in_rev-vdW-DF2": {"bonded": "Al to 4 Al and 1 Ta; Cl to 1 Al (×2)", "bonds_to_the_slab_Å": {"Al1–Ta(s)": [2.81], "Al1–Al(s)": [2.99, 3.02, 3.03, 3.08], "Cl15–Al(s)": [2.35], "Cl16–Al(s)": [2.37]}, "own_bonds_Å": {"Al1–C2": 1.99, "C2–C5": 1.53, "C5–C7": 1.53, "C5–C11": 1.53, "Al1–Cl15": 2.4, "Al1–Cl16": 2.38}, "bader_charge_e": -0.94, "bader_charges_e": {"Al1": 1.56, "C2": -0.66, "C5": 0.07, "C7": 0.02, "C11": 0.02, "Cl15": -0.87, "Cl16": -0.88}, "work_function_eV": {"clean": 4.01, "with_it": 4.26}, "d_band_centre_of_the_bonded_atoms_when_clean_eV": 0.47, "largest_move_of_a_slab_atom_Å": 0.12, "wavenumbers_cm-1": "29 54 58 67 84 95 118 143 166 177 192 199 238 270 288 291 339 379 418 609 633 807 889 932 938 998 1052 1143 1158 1178 1287 1300 1346 1364 1380 1419 1434 1442 1446 2795 2866 2910 2912 2920 2971 2985 2985 2989", "poses_and_their_eV_above_it_on_the_structures_mesh": [["Al to 4 Al and 1 Ta; Cl to 1 Al (×2)", 0.0], ["Al to 4 Al and 1 Ta; Cl to 1 Al (×2)", 0.05], ["Al to 3 Al and 1 Ta; Cl to 1 Al (×2)", 0.11]], "structure_Å": "Al1 0.00 0.00 1.61; C2 -1.40 0.31 2.99; H3 -0.90 0.22 3.98; H4 -1.65 1.39 2.90; C5 -2.70 -0.51 2.99; H6 -3.08 -0.55 1.94; C7 -2.46 -1.94 3.47; H8 -1.69 -2.46 2.87; H9 -2.11 -1.94 4.51; H10 -3.38 -2.54 3.42; C11 -3.80 0.16 3.82; H12 -4.01 1.18 3.45; H13 -3.49 0.24 4.87; H14 -4.74 -0.41 3.78; Cl15 1.47 1.72 2.42; Cl16 1.30 -1.81 2.45; Ta(s) 0.02 -0.03 -1.20; Al(s) -1.36 2.13 -0.06; Al(s) 1.43 -2.20 0.11; Al(s) 1.44 2.15 0.11; Al(s) -1.36 -2.18 -0.08"}, "run_times": ["a search for a fragment's poses with the learned potential PET-MAD (100 atoms): 787 s on 16 vCPUs (AMD EPYC).", "relaxations with a learned potential, and not DFT (100 atoms): 19 s on one shared H100.", "rev-vdW-DF2 relaxation of a slab, 4 runs (84 to 100 atoms): 35 to 514 s each on 16 vCPUs (AMD EPYC, Intel Xeon).", "rev-vdW-DF2 single point on a slab, with a search for lower electronic states, 3 runs (84 to 100 atoms): 17 to 310 s each on 16 vCPUs (AMD EPYC).", "r²SCAN+rVV10 single point on a slab, with a search for lower electronic states, 2 runs (84 to 100 atoms): 101 to 485 s each on 16 vCPUs (AMD EPYC, Intel Xeon).", "optB88-vdW single point on a slab, with a search for lower electronic states, 2 runs (84 to 100 atoms): 38 to 186 s each on 16 vCPUs (AMD EPYC, Intel Xeon).", "RPBE single point on a slab, with a search for lower electronic states, 2 runs (84 to 100 atoms): 43 to 129 s each on 16 vCPUs (AMD EPYC, Intel Xeon).", "rev-vdW-DF2 force constants of an adsorbate by finite differences in the DFT code, 3 runs (100 atoms): 625 to 1,924 s each on 16 vCPUs (Intel Xeon)."]}